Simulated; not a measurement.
{"formula": "Na2MnHf2Te6", "space_group": "C2/m", "property": "relaxed structure and formation energy", "method": {"name": "r²SCAN+rVV10", "program": "dft"}, "notes": ["A learned potential took the relaxation's first steps, and DFT finished it. No distortion of lower symmetry was looked for, except any that an order of spins or orbitals brings, so the crystal may be unstable against one.", "The values with spin–orbit coupling rest on a further run, with no atom moved and the spins started along c. All the others leave it out.", "The hull is built from a list of measured and predicted phases of these elements, in the same method. Most of those were relaxed by a learned potential and then loosely by DFT, which in a few left the potential's cell as it was.", "In our tests the cohesive energies of 22 transition metals missed by 0.4 eV per atom on average, and a compound carries its elements' errors in proportion.", "A label such as Te1 counts that element's sites, in the structure's order.", "Our list of phases has no other structure of this formula, so none was compared.", "Its gap is called direct or indirect in the zone of the magnetic cell, which is twice as large as the crystal's primitive cell and folds its bands.", "Without a U, the gap in r²SCAN+rVV10 of a compound with moments on an open d shell can be several times too narrow.", "With spin–orbit coupling a gap in r²SCAN+rVV10 is usually too narrow, so it needn't be nearer the real one than the gap without.", "r²SCAN+rVV10 can choose the wrong magnetic order, or give one to a crystal that really has none."], "caution": "Some of these results are doubtful; see the notes after them.", "values": {"formation_energy_eV_per_atom": -0.942, "energy_above_hull_meV_per_atom": 24, "cohesive_energy_eV_per_atom": 4.04, "band_gap_eV": 0.7, "gap_is_direct": false, "least_direct_gap_eV": 0.79, "density_g_per_cm3": 6.17, "volume_Å3_per_atom": 29.94, "magnetic_order": "antiferromagnetic", "kind_of_order_is_decided_in_this_method": true, "net_moment_μB_per_formula_unit": 0.0, "formation_energy_with_spin_orbit_eV_per_atom": -0.935, "band_gap_with_spin_orbit_eV": 0.39, "dimensions_of_bonding": 3, "is_polar": false, "nearest_neighbours_Å": {"Hf–Te": 2.88, "Mn–Te": 2.92, "Na–Te": 3.16}, "neighbours": {"Na": "6 Te (4 at 3.16 and 2 at 3.17 Å) [NaTe₆ octahedron, angles 81 to 100°]", "Mn": "6 Te at 2.92 Å [MnTe₆ octahedron]", "Hf": "6 Te (2 at 2.88, 2 at 2.89 and 2 at 2.90 Å) [HfTe₆ octahedron]", "Te1": "2 Hf at 2.89 Å, 1 Mn at 2.92 Å and 2 Na at 3.16 Å", "Te2": "2 Hf at 2.88 and 2.90 Å, 1 Mn at 2.92 Å and 2 Na at 3.16 and 3.17 Å"}, "lowest_mixture_of_other_formulas": [{"formula": "Na2HfTe3", "space_group": "C2/m", "share_of_atoms": 0.545, "formation_energy_eV_per_atom": -1.092, "structure_is_from": "Alexandria"}, {"formula": "HfTe2", "space_group": "P-3m1", "share_of_atoms": 0.273, "formation_energy_eV_per_atom": -0.981, "structure_is_from": "the Materials Project"}, {"formula": "MnTe", "space_group": "P4/nmm", "share_of_atoms": 0.182, "formation_energy_eV_per_atom": -0.568, "structure_is_from": "our own calculations"}], "energy_above_that_mixture_meV_per_atom": 24}, "structure": {"cell": {"a": 7.119, "b": 12.391, "c": 7.841, "beta": 107.79}, "sites": [["Na", "4g", 0, 0.1647, 0], ["Mn", "2c", 0, 0, 0.5], ["Hf", "4h", 0, 0.3316, 0.5], ["Te", "4i", 0.2649, 0, 0.2796], ["Te", "8j", 0.2442, 0.1669, 0.723]], "relaxed_in": "r²SCAN+rVV10", "before_relaxation": {"source": "a calculated one from the Alexandria database", "space_group": "C2/m", "cell": {"a": 7.133, "b": 12.457, "c": 8.066, "beta": 107.49}, "sites": [["Na", "4g", 0, 0.1656, 0], ["Mn", "2c", 0, 0, 0.5], ["Hf", "4h", 0, 0.3316, 0.5], ["Te", "4i", 0.2628, 0, 0.2867], ["Te", "8j", 0.2417, 0.1667, 0.7173]]}}, "notes_on_the_results": {"notes": ["Through its 6 Te, Na shares edges with 3 Na, 2 Mn and 4 Hf, and corners with 2 Mn and 4 Hf. Through its 6 Te, Mn shares edges with 4 Na and 6 Hf, and corners with 4 Na. Through its 6 Te, Hf shares edges with 4 Na, 3 Mn and 3 Hf, and corners with 4 Na.", "The formation energy is relative to bcc Na, antiferromagnetic δ-Mn (lower in r²SCAN+rVV10 than its usual form), hcp Hf and trigonal Te.", "The MnTe in the mixture lies 12 meV per atom below its usual form, which is in space group P6_3/mmc (COD 1537607).", "Its band edges weren't searched for again with spin–orbit coupling, so its gap with that may be too wide."], "on_the_method": {"known_error": "On compounds with a large volume per atom in our tests, it missed measured formation enthalpies by 0.06 eV per atom and volumes by 1.7% on average. Its competing phases and elements may have used any of our builds. Put on one zero, their energies agreed within 0.13 meV per atom in nine of ten, but about one magnetic run in fifty ended in another state."}}, "run_times": {"relaxation_and_ground_state": ["The learned potential PET-OMat, first guess at the structure, which DFT may not use (11 atoms): 8 s on 4 vCPUs (AMD EPYC).", "r²SCAN+rVV10 single point (11 atoms, 30 k-points, spin-polarised): 33 s on 4 vCPUs (Intel Xeon).", "r²SCAN+rVV10 single point, 10 runs (spin-polarised): from 17 s (11 atoms, 4×4×4 k-mesh, light settings) to 50 s (22 atoms, 32 k-points, light settings) on 16 vCPUs (Intel Xeon), summing to 5.2 min.", "r²SCAN+rVV10 relaxation (11 atoms, 4×4×4 k-mesh, spin-polarised, 6 steps): 30 s on 16 vCPUs (Intel Xeon).", "r²SCAN+rVV10 single point with band energies, 3 runs (22 atoms, spin-polarised): from 32 s (24 k-points, bands at 10 k-points) to 2.5 min (80 k-points, bands at 78 k-points) on 16 vCPUs (Intel Xeon), summing to 4.4 min.", "r²SCAN+rVV10+SOC single point with band energies (22 atoms, 24 k-points, bands at 10 k-points): 76 s on 16 vCPUs (Intel Xeon).", "Together these used 3.1 vCPU-hours."]}}